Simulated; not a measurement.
{"formula": "W", "space_group": "Im-3m", "property": "relaxed structure and ground state", "method": {"name": "r²SCAN", "program": "VASP 6.6.1", "in_general": "The crystal is relaxed with density functional theory in VASP, a plane-wave PAW code, using r²SCAN, a meta-GGA functional, with spin. DFT starts from a learned potential's guess (PET-MAD or PET-OMat) where that lies near the starting structure, and from the starting structure too where the guess goes far. A few collinear magnetic orders are tried wherever a moment survives, and the relaxation keeps the starting symmetry unless such an order lowers it. All this is at 0 K, for perfectly ordered crystals, without zero-point energy, spin–orbit coupling, a Hubbard U or long-range dispersion forces. VASP gives the energies, forces and stresses, and our own optimiser moves the atoms and the cell, with the stress corrected for the finite cutoff."}, "values": {"volume_Å3_per_atom": 15.88, "density_g_per_cm3": 19.22, "formation_energy_eV_per_atom": -0.003, "cohesive_energy_eV_per_atom": 7.98, "band_gap_eV": 0.0, "magnetic_order": "none"}, "structure": {"cell": {"a": 3.167}, "sites": [["W", "2a", 0, 0, 0]], "relaxed_in": "r²SCAN", "starting_structure": "a measured one from the Crystallography Open Database", "before_relaxation": {"space_group": "Im-3m", "cell": {"a": 3.165}, "sites": [["W", "2a", 0, 0, 0]]}}, "measured": ["Measured at 298 K: a = 3.165 Å (Dubrovinsky and Saxena, Physics and Chemistry of Minerals, 1997; COD 9006486). The relaxed volume is 0.2% larger."], "notes_on_the_results": {"notes": ["Relaxed W: space group Im-3m, 1 atom in the primitive cell, 15.88 Å³ per atom, 19.22 g/cm³", "Neighbours: W has 14 W (8 at 2.74 and 6 at 3.17 Å).", "Formation energy: −0.003 eV per atom, from bcc W (space group Im-3m).", "Magnetism: no moments. No lower state came from starting with parallel spins.", "Band gap (r²SCAN): none, so it is a metal. The density of states at the Fermi level, averaged over about 0.1 eV, is 0.37 per eV per atom."]}, "run_times": {"this_calculation": ["VASP, r²SCAN single point, 3 runs (1 atom, light settings): from 11 s (14×14×14 k-mesh) to 16 s (14×14×14 k-mesh, spin-polarised) on 16 vCPUs, summing to 42 s.", "The learned potential PET-OMat, finite-difference Hessian to precondition DFT's relaxation, 2 runs (1 atom): 6 to 9 s each on 4 vCPUs (AMD EPYC).", "VASP, r²SCAN relaxation, 2 runs (1 atom, 2 steps): 20 s (15×15×15 k-mesh) and 29 s (19×19×19 k-mesh) on 16 vCPUs (AMD EPYC).", "VASP, r²SCAN single point with band energies (1 atom, 14×14×14 k-mesh, bands at 232 k-points): 20 s on 16 vCPUs (AMD EPYC).", "Together these used 31 vCPU-minutes."]}}